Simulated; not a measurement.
{"formula": "Tl2CuMnS4", "space_group": "Fddd", "property": "band gap", "method": {"name": "HSE06, without phonons or spin–orbit coupling", "program": "dft", "known_error": "In our tests on 44 magnetic insulators of 3d metals, HSE06 missed the measured gap, mostly an edge of absorption, by 0.7 eV on average, and was usually too wide."}, "notes": ["HSE06's band edges were sought on its k-mesh, at points where the ground state's bands lie at or near their edges, and where its own levels pointed to a narrower gap. So a place that symmetry doesn't fix is usually taken from those bands, and is only rough.", "HSE06 can hold up moments and open a false gap in a compound that is really a metal, as many with one d electron or a mixed valence are.", "HSE06 with spin–orbit coupling isn't set up here for magnets.", "Spin–orbit coupling, which is left out, may change this gap.", "Coordinates of k are in the reciprocal axes of the conventional cell.", "The remaining notes are on the crystal's structure and ground state.", "r²SCAN can choose the wrong magnetic order, or give one to a crystal that really has none."], "values": {"band_gap_eV": 0.98, "gap_type": "indirect", "valence_top_at": "zone-boundary point k = (0.5, 0.5, 0.5)", "conduction_bottom_at": "near k = (0.33, 1, 1)", "least_direct_gap_eV": 1.12, "least_direct_gap_at": "zone-boundary point k = (0.5, 0.5, 0.5)", "band_gap_with_spin_orbit_eV": null}, "structure": {"origin_choice": 2, "cell": {"a": 5.445, "b": 13.229, "c": 21.56}, "sites": [["Tl", "16g", 0.125, 0.125, 0.4438], ["Cu", "8a", 0.125, 0.125, 0.125], ["Mn", "8b", 0.125, 0.125, 0.625], ["S", "32h", 0.101, 0.2824, 0.9318]], "relaxed_in": "r²SCAN", "starting_structure": "a calculated one, made by putting other elements into a structure from the Materials Project or the Crystallography Open Database and relaxing it with the learned potential PET-OMat"}, "ground_state": {"method": "r²SCAN", "program": "dft", "energy_above_hull_meV_per_atom": 54, "band_gap_eV": 0.52, "band_gap_with_spin_orbit_eV": 0.51, "magnetic_order": "antiferromagnetic"}, "run_times": {"this_property": ["HSE06 single point, 2 runs (16 atoms, 24 k-points, spin-polarised): 61 to 95 s each on 16 vCPUs (Intel Xeon).", "PBEsol+U single point, 4 runs (16 atoms, 12 k-points, spin-polarised): 18 to 31 s each on 4 vCPUs (Intel Xeon), summing to 95 s.", "PBEsol+U search for the lowest filling of the orbitals (16 atoms, 12 k-points, spin-polarised, light settings): 93 s on 4 vCPUs (Intel Xeon).", "Together these used 54 vCPU-minutes."]}}